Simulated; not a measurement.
{"material": "amorphous SiO₂/largely crystalline HfO₂ with an oxide layer of Mo", "family": "dipole layers between amorphous silica and largely crystalline hafnia", "design": {"dopant": "Mo", "codopant": null, "share": 50}, "added_cations_1e14_per_cm2": {"Mo": 7.26}, "method": "Learned potentials made this structure. NEP89 quenched the two films, and PET-MAD relaxed them, and then, with every mass set to 25 u, melted the middle of the stack at 5000 K, held it at 3200 K for 4.5 ps, cooled it to 1400 K in 9 ps and then to 100 K, and relaxed it. r²SCAN at 500 eV (PAW, Γ point, dipole correction) then relaxed it for up to 12 steps, towards 0.12 eV/Å. Atoms tagged 0 stayed where the potentials put them, and those tagged 2 moved as one body. The undoped stacks' and crystalline oxides' values were calculated beforehand in the DFT code, with the same PAW files. A threshold shift is the vacuum step of a blank, which is the same stack with a layer of HfO₂, less this stack's.", "check_against_measurements": "This method missed its check: for six elements, differences between mean shifts were 0.32 V off, where 0.25 was allowed and predicting no change gives 0.44. That supports a large change's direction, and not its size. The other quantities are unchecked. No measured shift was compared for Mo.", "limits": "There is no silicon channel, gate metal or fixed charge, and the layer was put at the interface by hand. The potentials have no explicit long-range electrostatics. PET-MAD's energies favour large dipoles more than r²SCAN's do, so it probably exaggerates differences between layers. The slab's free faces can set its gap. The melt's height is fixed by an assumed volume for each oxide, which the added thickness mostly repeats.", "note": "This is one small glass. Its step scatters from glass to glass by 0.6 to 1.2 V, depending on the layer, so only the mean of many is a prediction. A state's shares are as the DFT code divides it among the atoms, and another division would give other shares.", "zero_of_the_shifts": "The blank only adds HfO₂ to HfO₂, which should shift nothing, yet its vacuum step lies 0.26 ± 0.05 V from that of the stack with no layer, for an unknown cause. So the zero of these shifts is unsure by about that much, and those from the blank were mostly more negative than the measured ones. This layer's mean shift is negative from the blank and positive from the stack with no layer, so the calculation doesn't show which way it moves a threshold.", "threshold_shift_of_all_cells_V": {"mean": -0.252, "standard_error": 0.083, "cells": 124, "mean_from_the_stack_with_no_layer": 0.008}, "r2SCAN": {"vacuum_step_hafnia_less_silica_eV": -1.176, "slab_gap_eV": 2.295, "highest_filled_state_shares": {"Si": 0.0, "O": 0.95, "Hf": 0.05, "Mo": 0.0}, "lowest_empty_state_shares": {"Si": 0.0, "O": 0.39, "Hf": 0.02, "Mo": 0.59}, "threshold_shift_V": -0.352, "largest_force_left_eV_per_angstrom": 0.071, "dopants": {"Mo": {"effective_coordination_number": 3.92, "oxygen_bond_angstrom": 1.784, "share_of_its_oxygens_on_Si": 0.06, "share_of_its_oxygens_on_Hf": 0.52}}, "Si_O_Si_bridges": 47, "oxygens_on_one_Si": 2, "O_O_bonds": 0}, "structure_from_the_learned_potentials": {"cell_angstrom": [10.5, 10.5, 31.0], "elements": "Si O O O O O O O O O Si O Si O O Si Si Si O O O O Si O O O O O Si O O Si O O O Si Si O O O O O O O O Si O Si O O Si Si Si O Si Si Si Si O O Si O O Si O O O Si O O Si O O O Hf Hf Hf O O Hf Hf O O O O Hf O O O Hf O O Hf O O O Hf O O Hf Hf Hf O Hf O O O O Hf O Hf O O O Hf Hf O O O O Hf O Hf O Hf O O O O Hf O O O O O O O Hf O O O O Hf Hf Mo O O Mo O O O O O O Mo Mo Mo O Mo O O O Mo O O O O O O O O O O O Mo O", "tags": "10111111100010110000100100100100111111000100100010111111100011001100011121121111111122221112121212122121122122222111212221212212122211211121122211111111111111111111111111111111", "positions_angstrom": [[6.871, 4.288, 11.604], [1.604, 3.578, 8.715], [8.903, 1.575, 9.842], [0.812, 2.359, 10.829], [7.481, 5.696, 12.103], [8.13, 9.605, 9.799], [7.197, 0.578, 11.716], [6.151, 4.542, 10.147], [5.6, 9.279, 10.572], [5.848, 6.997, 9.078], [1.526, 3.075, 7.182], [8.261, 9.441, 5.451], [8.423, 1.626, 11.407], [1.726, 1.472, 7.116], [9.828, 6.925, 11.935], [0.584, 6.511, 11.02], [8.939, 3.014, 6.097], [4.393, 4.19, 7.124], [9.164, 0.213, 7.574], [5.529, 4.785, 6.065], [3.918, 0.639, 10.923], [5.599, 0.946, 6.279], [9.341, 0.075, 5.956], [3.845, 10.016, 13.508], [7.541, 5.536, 7.635], [2.897, 3.779, 6.518], [3.824, 2.14, 13.139], [0.413, 10.182, 5.694], [8.28, 0.438, 8.894], [1.891, 6.399, 11.969], [4.138, 5.215, 8.357], [7.196, 8.347, 6.083], [0.322, 5.013, 10.431], [7.574, 8.321, 11.953], [0.68, 10.226, 10.334], [0.618, 0.898, 11.46], [1.456, 9.048, 9.52], [5.817, 3.725, 12.658], [1.435, 9.415, 7.934], [3.192, 10.084, 6.046], [8.231, 4.339, 5.393], [9.691, 1.028, 12.235], [5.116, 2.912, 7.82], [6.744, 0.899, 8.609], [8.338, 6.777, 9.859], [7.1, 5.345, 6.075], [7.702, 2.66, 7.12], [7.386, 6.855, 8.579], [2.998, 8.917, 10.011], [7.171, 6.848, 5.395], [1.324, 3.749, 10.26], [5.066, 5.676, 9.632], [3.405, 0.744, 12.478], [8.037, 3.165, 11.616], [4.283, 9.892, 9.892], [8.286, 6.944, 11.483], [7.099, 9.579, 11.064], [1.708, 10.411, 6.678], [7.702, 8.119, 7.612], [9.097, 1.572, 5.305], [4.532, 3.518, 13.586], [3.604, 4.835, 13.315], [4.488, 10.1, 8.275], [6.295, 1.896, 7.417], [0.793, 7.602, 9.827], [1.788, 0.616, 12.527], [5.653, 8.899, 6.101], [4.717, 10.113, 6.666], [10.487, 3.394, 6.608], [2.716, 4.069, 11.012], [3.132, 5.382, 11.866], [4.267, 6.114, 10.967], [4.71, 6.031, 25.695], [1.147, 4.124, 20.024], [5.114, 5.899, 20.318], [6.149, 9.534, 24.168], [10.336, 2.561, 20.408], [6.393, 2.523, 22.038], [8.975, 5.965, 21.655], [7.759, 0.857, 21.561], [2.683, 7.778, 21.626], [3.706, 9.634, 21.927], [6.528, 9.45, 21.964], [3.724, 5.961, 21.839], [2.268, 6.033, 25.644], [0.898, 2.533, 24.163], [9.961, 9.533, 25.695], [5.034, 0.784, 23.877], [9.762, 7.78, 20.282], [5.099, 2.568, 20.354], [9.052, 9.708, 21.414], [10.283, 7.783, 23.88], [5.104, 9.635, 20.454], [5.035, 7.782, 23.881], [8.958, 6.274, 18.404], [10.284, 4.284, 23.879], [8.483, 0.758, 17.956], [2.268, 2.533, 25.636], [3.671, 2.49, 21.812], [8.815, 4.282, 25.272], [6.152, 2.533, 24.173], [7.804, 4.274, 21.562], [9.961, 6.032, 25.694], [7.987, 7.753, 21.542], [3.9, 4.238, 20.036], [5.034, 4.282, 23.88], [2.31, 0.781, 23.681], [9.138, 4.154, 19.956], [0.9, 6.034, 24.169], [2.268, 9.537, 25.641], [3.562, 4.28, 25.269], [7.519, 2.536, 25.651], [7.562, 4.278, 23.688], [7.655, 9.486, 17.982], [2.512, 4.28, 21.533], [10.354, 5.774, 19.988], [7.562, 0.788, 23.688], [6.452, 6.111, 21.976], [7.561, 7.783, 23.687], [4.709, 9.532, 25.692], [3.562, 0.781, 25.266], [1.162, 2.56, 22.052], [6.149, 6.032, 24.17], [0.914, 0.762, 20.29], [3.563, 7.781, 25.27], [7.519, 9.536, 25.641], [6.606, 7.026, 16.98], [2.312, 4.284, 23.682], [1.158, 9.473, 22.071], [8.814, 7.782, 25.271], [9.963, 2.531, 25.692], [10.283, 0.782, 23.877], [3.183, 8.256, 16.506], [2.674, 5.431, 16.204], [4.71, 2.53, 25.695], [4.29, 7.804, 20.319], [1.209, 6.136, 21.741], [2.483, 0.799, 21.616], [7.519, 6.034, 25.643], [8.751, 1.345, 19.805], [8.973, 2.543, 21.943], [2.312, 7.782, 23.686], [0.899, 9.533, 24.167], [8.815, 0.782, 25.271], [2.844, 9.242, 14.926], [4.87, 2.177, 18.122], [4.936, 9.69, 18.331], [0.18, 9.422, 20.212], [6.313, 4.532, 17.479], [4.14, 0.347, 16.043], [6.313, 0.818, 20.136], [4.987, 3.384, 15.135], [2.122, 7.992, 14.102], [4.264, 6.193, 18.317], [6.552, 3.455, 16.211], [7.839, 7.591, 17.944], [0.805, 1.296, 16.666], [7.784, 4.102, 15.255], [4.094, 0.635, 17.754], [9.11, 7.989, 16.423], [10.318, 2.09, 17.951], [1.704, 8.533, 19.893], [2.809, 6.578, 17.421], [10.172, 9.884, 18.59], [1.369, 6.395, 18.475], [9.603, 0.453, 16.115], [9.908, 8.964, 13.83], [7.378, 9.587, 14.737], [1.493, 10.256, 15.421], [6.95, 7.579, 19.774], [6.383, 4.22, 20.147], [1.318, 2.516, 15.657], [2.195, 0.779, 17.76], [7.247, 1.879, 16.93], [8.988, 9.326, 15.191], [3.763, 0.747, 19.959]]}, "structure_after_r2SCAN": {"cell_angstrom": [10.5, 10.5, 31.0], "elements": "Si O O O O O O O O O Si O Si O O Si Si Si O O O O Si O O O O O Si O O Si O O O Si Si O O O O O O O O Si O Si O O Si Si Si O Si Si Si Si O O Si O O Si O O O Si O O Si O O O Hf Hf Hf O O Hf Hf O O O O Hf O O O Hf O O Hf O O O Hf O O Hf Hf Hf O Hf O O O O Hf O Hf O O O Hf Hf O O O O Hf O Hf O Hf O O O O Hf O O O O O O O Hf O O O O Hf Hf Mo O O Mo O O O O O O Mo Mo Mo O Mo O O O Mo O O O O O O O O O O O Mo O", "tags": "10111111100010110000100100100100111111000100100010111111100011001100011121121111111122221112121212122121122122222111212221212212122211211121122211111111111111111111111111111111", "positions_angstrom": [[6.853, 4.321, 11.604], [1.604, 3.578, 8.715], [8.896, 1.592, 9.831], [0.791, 2.48, 10.861], [7.445, 5.732, 12.105], [8.124, 9.616, 9.81], [7.208, 0.614, 11.712], [6.114, 4.56, 10.156], [5.576, 9.341, 10.593], [5.848, 6.997, 9.078], [1.526, 3.075, 7.182], [8.261, 9.441, 5.451], [8.417, 1.672, 11.394], [1.726, 1.472, 7.116], [9.795, 6.969, 11.961], [0.556, 6.605, 11.033], [8.939, 3.014, 6.097], [4.393, 4.19, 7.124], [9.164, 0.213, 7.574], [5.529, 4.785, 6.065], [3.968, 0.807, 10.842], [5.599, 0.946, 6.279], [9.341, 0.075, 5.956], [3.973, 10.247, 13.412], [7.541, 5.536, 7.635], [2.897, 3.779, 6.518], [3.727, 2.335, 13.091], [0.413, 10.182, 5.694], [8.28, 0.438, 8.894], [1.867, 6.518, 11.98], [4.138, 5.215, 8.357], [7.196, 8.347, 6.083], [0.328, 5.122, 10.392], [7.537, 8.349, 11.963], [0.647, 10.355, 10.286], [0.612, 0.999, 11.439], [1.436, 9.143, 9.536], [5.802, 3.752, 12.65], [1.435, 9.415, 7.934], [3.192, 10.084, 6.046], [8.231, 4.339, 5.393], [9.698, 1.128, 12.238], [5.116, 2.912, 7.82], [6.744, 0.899, 8.609], [8.328, 6.792, 9.87], [7.1, 5.345, 6.075], [7.702, 2.66, 7.12], [7.386, 6.855, 8.579], [2.965, 9.057, 10.072], [7.171, 6.848, 5.395], [1.314, 3.845, 10.247], [5.049, 5.696, 9.628], [3.435, 0.933, 12.383], [8.024, 3.209, 11.593], [4.282, 9.978, 9.893], [8.257, 6.977, 11.494], [7.086, 9.613, 11.071], [1.708, 10.411, 6.678], [7.702, 8.119, 7.612], [9.097, 1.572, 5.305], [4.503, 3.665, 13.572], [3.629, 5.01, 13.29], [4.488, 10.1, 8.275], [6.295, 1.896, 7.417], [0.755, 7.719, 9.868], [1.83, 0.687, 12.452], [5.653, 8.899, 6.101], [4.717, 10.113, 6.666], [10.487, 3.394, 6.608], [2.692, 4.191, 11.007], [3.112, 5.511, 11.846], [4.239, 6.214, 10.922], [4.941, 6.673, 25.583], [1.353, 4.748, 19.927], [5.34, 6.536, 20.234], [6.38, 10.176, 24.056], [10.546, 3.186, 20.335], [6.613, 3.157, 21.903], [9.199, 6.603, 21.546], [7.971, 1.483, 21.444], [2.902, 8.41, 21.522], [3.923, 10.279, 21.823], [6.751, 10.088, 21.843], [3.945, 6.585, 21.742], [2.5, 6.675, 25.532], [1.13, 3.175, 24.051], [10.192, 10.174, 25.583], [5.265, 1.426, 23.765], [9.938, 8.417, 20.112], [5.308, 3.197, 20.207], [9.279, 10.331, 21.315], [10.514, 8.425, 23.768], [5.304, 10.274, 20.342], [5.266, 8.424, 23.77], [9.134, 6.811, 18.304], [10.516, 4.926, 23.767], [8.688, 1.327, 17.87], [2.5, 3.175, 25.524], [3.901, 3.124, 21.686], [9.046, 4.923, 25.16], [6.383, 3.174, 24.061], [8.013, 4.905, 21.45], [10.192, 6.674, 25.583], [8.213, 8.39, 21.438], [4.115, 4.87, 19.916], [5.265, 4.923, 23.769], [2.541, 1.422, 23.569], [9.347, 4.77, 19.868], [1.131, 6.675, 24.057], [2.5, 10.178, 25.53], [3.793, 4.922, 25.157], [7.75, 3.177, 25.539], [7.793, 4.92, 23.576], [7.887, 10.051, 17.966], [2.74, 4.911, 21.418], [10.556, 6.395, 19.883], [7.793, 1.43, 23.576], [6.68, 6.737, 21.88], [7.792, 8.424, 23.575], [4.94, 10.174, 25.58], [3.794, 1.423, 25.155], [1.394, 3.198, 21.948], [6.38, 6.673, 24.059], [1.112, 1.392, 20.2], [3.794, 8.423, 25.158], [7.75, 10.178, 25.53], [6.794, 7.626, 16.902], [2.543, 4.926, 23.57], [1.381, 10.1, 21.951], [9.045, 8.424, 25.159], [10.194, 3.173, 25.58], [10.514, 1.424, 23.765], [3.384, 8.647, 16.314], [2.926, 5.766, 16.23], [4.941, 3.172, 25.583], [4.511, 8.437, 20.239], [1.431, 6.788, 21.616], [2.701, 1.435, 21.5], [7.75, 6.676, 25.532], [8.985, 1.957, 19.704], [9.19, 3.165, 21.856], [2.543, 8.424, 23.574], [1.13, 10.175, 24.055], [9.046, 1.424, 25.159], [2.883, 9.597, 14.801], [5.054, 2.735, 17.949], [5.092, 10.256, 18.233], [0.397, 10.044, 20.091], [6.346, 5.086, 17.257], [4.266, 0.826, 15.92], [6.53, 1.446, 20.007], [4.946, 3.574, 15.121], [2.054, 8.388, 14.018], [4.478, 6.814, 18.256], [6.551, 3.882, 16.1], [8.038, 8.155, 17.875], [0.97, 1.799, 16.54], [7.636, 4.506, 14.969], [4.26, 1.185, 17.605], [9.309, 8.54, 16.355], [10.494, 2.686, 17.753], [1.912, 9.145, 19.778], [3.022, 7.036, 17.322], [10.442, 10.517, 18.449], [1.566, 6.974, 18.354], [9.755, 0.977, 15.988], [10.028, 9.313, 13.704], [7.564, 10.047, 14.649], [1.6, 10.666, 15.388], [7.147, 8.15, 19.688], [6.602, 4.858, 20.019], [1.496, 2.955, 15.463], [2.365, 1.346, 17.658], [7.438, 2.429, 16.86], [9.185, 9.823, 15.074], [3.965, 1.38, 19.843]]}, "run_times": ["melt and quench of 2 cells with the learned potential PET-MAD, 64 runs (176 atoms): 2,245 to 7,920 s each on 4 vCPUs (AMD EPYC, Intel Xeon).", "r²SCAN relaxation, 128 runs (176 atoms): 134 to 1,519 s each on 16 vCPUs (AMD EPYC, Intel Xeon).", "HSE06 single point, 4 runs (176 atoms): 613 to 1,022 s each on 16 vCPUs (AMD EPYC, Intel Xeon)."]}